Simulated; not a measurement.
{"formula": "Ba2La2O5", "space_group": "Pnma", "property": "elastic stiffness", "method": {"name": "r²SCAN, from the stresses under strains of about 1% with the atoms relaxed, at 0 K", "program": "dft", "known_error": "In our tests of r²SCAN on semiconductors and insulators without moments, the bulk modulus was typically 6% from the measured one (167 crystals), and the shear modulus 4%, mostly too high (57)."}, "notes": ["The constants are the independent ones, in Voigt's notation, with x along a and y in the plane of a and b.", "The first three moduli are a polycrystal's, as Hill's means of Reuss's and Voigt's bounds, and they give the sound speeds and the Debye temperature. The hydrostatic bulk modulus is a single crystal's, in the limit of zero pressure. The minimum conductivity is Cahill's estimate of what vibrations alone would carry in the same solid fully disordered, at high temperature, and isn't the crystal's.", "An elastically stable crystal can still have unstable vibrations.", "The remaining notes are on the crystal's structure and ground state.", "The gap in r²SCAN is typically 20 to 30% too narrow, by our tests."], "caution": "The crystal's structure or ground state is in some doubt; see the notes after the results.", "structure": {"cell": {"a": 6.579, "b": 17.229, "c": 6.58}, "sites": [["Ba", "8d", 0.0437, 0.1115, 0.4847], ["La", "4a", 0, 0, 0], ["La", "4c", 0.0596, 0.25, 0.9545], ["O", "4c", 0.4094, 0.25, 0.8643], ["O", "8d", 0.0501, 0.6396, 0.8991], ["O", "8d", 0.2044, 0.5255, 0.2956]], "relaxed_in": "r²SCAN", "starting_structure": "a calculated one from the Alexandria database"}, "values": {"bulk_modulus_GPa": 67.3, "shear_modulus_GPa": 26.1, "young_modulus_GPa": 69.2, "poisson_ratio": 0.33, "elastically_stable": true, "elastic_constants_GPa": {"C11": 123, "C12": 50.6, "C13": 55.2, "C22": 89.4, "C23": 43.1, "C33": 105, "C44": 30.5, "C55": 20.9, "C66": 24.3}, "density_g_per_cm3": 5.63, "hydrostatic_bulk_modulus_GPa": 66.2, "bulk_modulus_bounds_GPa": [66.2, 68.3], "shear_modulus_bounds_GPa": [25.7, 26.4], "universal_anisotropy_index": 0.15, "bulk_over_shear_modulus": 2.58, "young_moduli_along_x_y_z_GPa": [83.2, 63.4, 74.0], "linear_compressibilities_along_x_y_z_per_TPa": [2.94, 7.07, 5.09], "longitudinal_sound_speed_km_per_s": 4.26, "transverse_sound_speed_km_per_s": 2.15, "mean_sound_speed_km_per_s": 2.41, "debye_temperature_K": 261, "minimum_lattice_thermal_conductivity_W_per_m_K": 0.63}, "ground_state": {"method": "r²SCAN", "program": "dft", "energy_above_hull_meV_per_atom": 70, "magnetic_order": "none"}, "notes_on_the_results": {"notes": ["The remaining notes are on the crystal's structure and ground state.", "Another structure of this formula, one built by analogy in space group Pbam, lies 12 meV per atom below the crystal."]}, "run_times": {"this_property": ["r²SCAN relaxation in a fixed cell for the elastic constants, 4 runs (36 atoms, 32 k-points): from 1.8 min (5 steps) to 6.3 min (6 steps) on 4 vCPUs, summing to 17 min.", "r²SCAN relaxation in a fixed cell for the elastic constants, 3 runs (36 atoms, 32 k-points): from 23 s (4 steps) to 2.1 min (7 steps) on 16 vCPUs, summing to 3.2 min.", "Together these used 2.0 vCPU-hours."]}}